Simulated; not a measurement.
{"formula": "Cu3PSe2S2", "space_group": "Pmn2_1", "property": "point defect", "of": {"defect": "Mg on Cu's site", "site": ["Cu", "2a", 0, 0.1721, 0]}, "method": {"name": "r²SCAN supercell at one k-point, searched from several starting structures in PBEsol, corrected for its size, and set against HSE06's band edges", "program": "VASP 6.6.1, with our DFT code for the band edges and the permittivity, and pydefect 0.10.1 for the correction"}, "notes": ["This Mg has its usual valence at a charge of +1, so at −1 the last electrons may be trapped on the host's atoms beside it, or lie in its own 3s shell. Only the nearest neighbours are listed, so longer bonds may be left out.", "The remaining notes are on the crystal's structure and ground state.", "r²SCAN puts Cu's and Ag's filled d levels too high, so such a compound's gap is typically 0.6 to 1.1 eV too narrow, and can close."], "caution": "Some of these results are doubtful; see the notes after them.", "structure": {"cell": {"a": 7.371, "b": 6.509, "c": 6.238}, "sites": [["Cu", "2a", 0, 0.1721, 0], ["Cu", "4b", 0.2476, 0.3406, 0.4621], ["P", "2a", 0, 0.8188, 0.492], ["Se", "2a", 0, 0.1435, 0.6127], ["Se", "2a", 0, 0.8241, 0.1311], ["S", "4b", 0.2348, 0.6623, 0.6016]], "relaxed_in": "r²SCAN", "starting_structure": "a calculated one from the Materials Project"}, "values": {"host_band_gap_eV": 1.57, "stable_charges": null, "transition_levels": [{"charges": "+1/0", "above_valence_band_eV": null, "below_conduction_band_eV": null}], "formation_energy_with_fermi_level_at_valence_band_top_eV": {"+1": 0.39, "0": null}, "formation_energy_with_fermi_level_in_mid_gap_eV": 1.18, "growth_for_these_energies": {"favours_the_defect": "most", "chemical_potentials_from_elements_at_0_K_eV": {"Mg": -2.79, "Cu": -0.18}, "in_equilibrium_with": ["the phases into which the crystal would decompose, in its place", "solid Cu₃PS₄ from the Materials Project", "solid Cu₃PSe₃S from our own calculations", "solid CuP₂ from the Materials Project", "solid MgS from the Materials Project", "solid Mg₂P₂Se₆ from the Materials Project"]}, "unpaired_electrons": {"+1": 0, "0": 1}}, "ground_state": {"method": "r²SCAN", "program": "our DFT code", "energy_above_hull_meV_per_atom": 19, "magnetic_order": "none"}, "notes_on_the_results": {"notes": ["Charges from +1 to −1 were calculated, in a supercell of 64 atoms whose images lie 11.6 Å apart. There, at one mean-value k-point, away from Γ, VASP relaxed ten defect structures with PBEsol, and then, with r²SCAN, the best at each charge that the defect held. A relaxation stops, often at its first step in the second functional, once it is predicted to gain under 4 meV more in the first or 8 meV in the second, and that gain is counted. One that runs out of steps may have up to 50 meV left. The size correction (after Kumagai and Oba) uses a static permittivity of 11.4 to 11.8 by axis. Of two sites it is on the one that is lowest at a charge of +1, by 0.16 eV in PBEsol. Its other charges were started only there, and on another site its levels may differ.", "Aligned by the mean electrostatic potential, HSE06's valence-band top lies 0.56 eV below r²SCAN's, and its conduction-band bottom 0.20 eV above r²SCAN's, whose gap is 0.81 eV with the supercell's settings. Unless it is said below, a deep level stays put while those edges move, so its depth changes by that edge's shift.", "At a charge of +1, it has 2 S at 2.48 Å and 2 Se at 2.54 to 2.59 Å, where Cu had 2 S at 2.32 Å and 2 Se at 2.42 Å. At a charge of −1, it has 2 S at 2.50 Å and 2 Se at 2.53 to 2.56 Å, where Cu had 2 S at 2.32 Å and 2 Se at 2.42 Å.", "These energies put the crystal 19 meV per atom above its competing phases of other formulas, which is within the functional's error, so it is taken as level with them, which narrows the chemical potentials' range or fixes them.", "The following capture's numbers are only for information, and aren't settled, since the energy of one of its two charges isn't. At a charge of −1 the defect can capture a hole from the valence-band top, which frees 1.07 eV. The atoms then move, by 6.1 amu^½ Å in mass-weighted distance, and give 0.29 eV to phonons, so the emission peaks at 0.78 eV. By the forces that set off that motion, the phonons' mean energy is 30 meV, and so the Huang–Rhys factor is 9.7. That makes the band 0.22 eV wide at half its height in the cold, and 0.31 eV at 300 K. The two states' parabolas cross 0.51 eV up, which is the classical barrier to capture without light. Any error in HSE06's gap passes into these energies. This capture is at the level (0/−1), 1.07 eV above the valence-band top and 0.50 eV below the conduction-band bottom. That isn't among the levels above, since the state at a charge of 0 misses being stable by 0.22 eV where it comes nearest. In that state, with one unpaired electron and 53% of the atoms' spin on two P, two Se and four S, it has 2 S at 2.43 Å and 2 Se at 2.51 to 2.56 Å, where Cu had 2 S at 2.32 Å and 2 Se at 2.42 Å.", "These further numbers aren't settled. At a charge of 0 the search for a trapped electron found one that is bound by 0.29 eV, but only 16% of it lies on its leading atom. The distortion that traps the electron costs 0.42 eV, so that its light would peak at 0.86 eV.", "The charge 0 misses being stable by 0.22 eV. But its electron is taken to move with the conduction-band bottom from r²SCAN to HSE06, which adds 0.20 eV, while those at −1 aren't, in much the same structure. So it may be stable, and its energy and levels aren't settled. Whether a charge more negative than 0 is stable isn't known, since that turns on an energy that this method can't give.", "These numbers aren't settled, and are only for information. The charges that came out stable are +1 and −1. With the Fermi level at the valence-band top, the formation energy came out at 1.91 eV at a charge of 0 and 2.98 eV at −1. Counted from the valence-band top, the runs put the level (+1/−1) at 1.29 eV."], "on_the_method": {"known_error": "Twenty donors' levels were 0.15 eV from measured ones on average, but the seven deeper than 0.1 eV were 0.4 off and the worst 1.4; formation energies were 0.5 eV off for Schottky and Frenkel pairs, nearly all in halides, and a like calculation of neutral oxygen vacancies was 0.8 eV off."}}, "run_times": {"this_property": ["Our DFT code, r²SCAN single point (16 atoms, 36 k-points): 16 s on 4 vCPUs (Intel Xeon Platinum 8488C).", "Our DFT code, HSE06 single point with band energies (16 atoms, 54 k-points, bands at 3 k-points): 4.8 min on 16 vCPUs (Intel Xeon).", "Our DFT code, r²SCAN single point with band energies (16 atoms, 64 k-points, bands at 4 k-points): 5 s on 16 vCPUs (AMD EPYC).", "Our DFT code, r²SCAN DFPT Γ-point phonons, permittivity and Born charges with their ground state (16 atoms, 96 k-points, 504-point k-mesh for the density and further k-points of its own for the field's response): 4.5 min on 16 vCPUs (AMD EPYC).", "pydefect, finite-size charge corrections, 13 runs: 2 to 5 s each on 4 vCPUs, summing to 35 s.", "Its runs, timed or not, include those on the perfect crystal, and any on an element, but not those behind its hull of competing phases."]}}